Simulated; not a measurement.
{"formula": "Ca3PuO6", "space_group": "R-3", "property": "relaxed structure and formation energy", "method": {"name": "r²SCAN+U (U = 1 eV on Pu)", "program": "dft", "known_error": "On 18 oxides and halides of Np and Pu in our tests, each left out of the fit of its elements' energies, it missed measured formation enthalpies by 0.04 eV per atom on average, but, partly against estimated enthalpies, it put some halides 0.05 to 0.27 too low."}, "notes": ["A learned potential took the relaxation's first steps, and DFT finished it. No distortion of lower symmetry was looked for, except any that an order of spins or orbitals brings, so the crystal may be unstable against one.", "The values with spin–orbit coupling rest on a further run, with no atom moved and the spins started along c. All the others leave it out.", "The hull is built from a list of measured and predicted phases of these elements, in the same method. Most of those were relaxed by a learned potential and then loosely by DFT, which in a few left the potential's cell as it was.", "The energies of the metals with a U, and of O₂, F₂ and Cl₂, each have a shift that is fitted to measured formation enthalpies.", "The density takes Pu's mass number as 244.", "A label such as Pu1 counts that element's sites, in the structure's order.", "The formation energy is relative to fcc Ca, Pu's fitted energy and O₂'s fitted energy.", "The moments on plutonium are the spins alone, without the orbital moment, which opposes the spin and is usually as large or larger. The real moments on plutonium, and their order, may be quite different, or they may vanish.", "Plutonium has no stable isotope, so this crystal is radioactive.", "The formation energy isn't corrected for spin–orbit coupling.", "In our tests on NpO₂ and PuO₂, the gap in r²SCAN+U was 0.9 to 1.4 eV too narrow (against the measured gaps in McCleskey et al., J. Appl. Phys. 113, 013515, 2013).", "With spin–orbit coupling a gap in r²SCAN+U is usually too narrow, so it needn't be nearer the real one than the gap without.", "r²SCAN+U can choose the wrong magnetic order, or give one to a crystal that really has none."], "caution": "Some of these results are doubtful; see the notes after them.", "values": {"formation_energy_eV_per_atom": -3.158, "energy_above_hull_meV_per_atom": 0, "band_gap_eV": 1.45, "gap_is_direct": false, "least_direct_gap_eV": 1.48, "density_g_per_cm3": 5.09, "volume_Å3_per_atom": 15.02, "magnetic_order": "ferromagnetic", "kind_of_order_is_decided_in_this_method": false, "net_moment_μB_per_formula_unit": 2.0, "band_gap_with_spin_orbit_eV": 1.31, "dimensions_of_bonding": 3, "is_polar": false, "nearest_neighbours_Å": {"Pu–O": 2.06, "Ca–O": 2.3}, "neighbours": {"Ca": "6 O at 2.30 to 2.47 Å", "Pu1": "6 O at 2.06 Å [PuO₆ octahedron, angles 85 to 95°]", "Pu2": "6 O at 2.07 Å [PuO₆ octahedron, angles 84 to 96°]", "O1": "1 Pu at 2.06 Å and 3 Ca (1 at 2.31 and 2 at 2.38 Å)", "O2": "1 Pu at 2.07 Å and 3 Ca (1 at 2.30, 1 at 2.37 and 1 at 2.47 Å)"}, "shortest_distances_of_other_pairs_Å": {"Ca–Pu": 3.38, "Ca–Ca": 3.51}, "lowest_mixture_of_other_formulas": [{"formula": "Ca2PuO5", "space_group": "P2_1/c", "share_of_atoms": 0.8, "formation_energy_eV_per_atom": -3.091, "structure_is_by_analogy": true}, {"formula": "CaO", "space_group": "Fm-3m", "share_of_atoms": 0.2, "formation_energy_eV_per_atom": -3.293, "structure_is_from": "the Materials Project"}], "energy_above_that_mixture_meV_per_atom": -27}, "structure": {"cell": {"a": 9.576, "c": 11.348}, "sites": [["Ca", "18f", 0.039, 0.2675, 0.21], ["Pu", "3a", 0, 0, 0], ["Pu", "3b", 0, 0, 0.5], ["O", "18f", 0.0264, 0.1803, 0.8867], ["O", "18f", 0.029, 0.1983, 0.4055]], "relaxed_in": "r²SCAN+U (U = 1 eV on Pu)", "before_relaxation": {"source": "a calculated one from the Alexandria database", "space_group": "R-3", "cell": {"a": 9.657, "c": 11.424}, "sites": [["Ca", "18f", 0.0393, 0.2675, 0.2097], ["Pu", "3a", 0, 0, 0], ["Pu", "3b", 0, 0, 0.5], ["O", "18f", 0.0266, 0.1808, 0.8879], ["O", "18f", 0.0302, 0.1978, 0.4051]]}}, "notes_on_the_results": {"notes": ["Another state ties with parallel spins, which are shown by convention.", "The lowest orders that were compared lie within 1 meV per magnetic atom of each other, so in this method the crystal would order only below about 10 K, if at all, unless other pairs of spins couple more strongly.", "Through its 6 O, Ca shares edges with 4 Ca and 2 Pu, and corners with 4 Ca (Ca–O–Ca 117 to 121°) and 2 Pu. Through its 6 O, each Pu shares edges with 6 Ca, and corners with 6 Ca.", "Learned potentials relaxed some other structures of this formula and put them higher, and DFT didn't calculate them. The nearest is in space group Fm-3m, and is estimated to lie about 130 meV per atom higher.", "The relaxed crystal is itself among the listed phases, one built by analogy with a form of Ca₃UO₆.", "The magnetic order is undecided, since the lowest states are too close to rank with confidence.", "The gap depends on the order: in r²SCAN+U and on the same k-points, another state, with opposed spins and no net moment, has a gap that is 0.10 eV wider.", "An order of the f orbitals shifts atoms by up to 0.01 Å, which is averaged out in the structure that is given.", "Occupations of the f shells' natural orbitals, out of 1 for each spin, with U = 1 eV on Pu: Pu1, majority 0.99, 0.98, 0.47 × 2, 0.34, 0.19 × 2 and minority 0.27 × 2, 0.26, 0.15 × 2, 0.08, 0.00; Pu2, majority 0.99, 0.98, 0.48 × 2, 0.34, 0.20, 0.17 and minority 0.28, 0.26, 0.25, 0.15, 0.13, 0.09, 0.00. These 5f orbitals are found without spin–orbit coupling, which would mix them, so the real states are combinations of them.", "The electrons with a U may settle in several states, and this is the lowest that a search found in this cell. The orbitals with a U have less symmetry than the starting structure, and the atoms were free to follow.", "The band gap is indirect, from the zone-boundary point k = (0.5, 0, 0.5) to the zone-boundary point k = (0.5, 0.5, 0). Both edges of the gap belong to the majority spin. The least direct gap within one spin lies at the zone-boundary point k = (0.5, 0, 0.5). Here k is in the reciprocal axes of the conventional cell."]}, "run_times": {"relaxation_and_ground_state": ["The learned potential PET-OMat, first guess at the structure, which DFT may not use (20 atoms): 13 s on 4 vCPUs (AMD EPYC).", "r²SCAN+U single point, 12 runs (20 atoms): from 16 s (3×3×3 k-mesh, light settings) to 7.1 min (32 k-points, spin-polarised) on 4 vCPUs (Intel Xeon), summing to 22 min.", "r²SCAN+U single point, 14 runs (spin-polarised): from 6 s (20 atoms, 3×3×3 k-mesh, light settings) to 24 min (80 atoms, 32 k-points) on 16 vCPUs, summing to 32 min.", "r²SCAN+U search for the lowest filling of the orbitals, 3 runs (20 atoms, spin-polarised, light settings): from 31 s (12 k-points) to 10 min (3×3×3 k-mesh) on 4 vCPUs (Intel Xeon), summing to 12 min.", "r²SCAN+U relaxation, 6 runs (spin-polarised): from 3.0 min (20 atoms, 36 k-points, 7 steps) to 22 min (40 atoms, 4×4×4 k-mesh, 2 steps) on 16 vCPUs (Intel Xeon), summing to 40 min.", "r²SCAN+U single point with band energies, 3 runs (20 atoms, spin-polarised): from 29 s (3×3×3 k-mesh, bands at 19 k-points) to 97 s (128 k-points, bands at 52 k-points) on 16 vCPUs, summing to 3.1 min.", "r²SCAN+U+SOC single point with band energies, 2 runs (20 atoms, 3×3×3 k-mesh): 3.2 min (bands at 19 k-points) and 14 min (with a search for the band edges over many further k-points) on 16 vCPUs (Intel Xeon).", "Together these used 27 vCPU-hours."]}}